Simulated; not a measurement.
{"formula": "La2YRh4Ge3", "space_group": "P-4m2", "property": "Bader charges", "method": {"name": "r²SCAN, with Bader's analysis of the density", "program": "our DFT code", "known_error": "In our tests on over 100 crystals, our DFT code's and VASP's mean charges of an element differed by 0.01 e in the median, and by about 0.3 e at most, in perchlorates, where our DFT code's match a calculation with all the electrons."}, "notes": ["Sites are numbered by element in the order of the structure's list, and are given only where an element's atoms differ by 0.05 e or more.", "A Bader charge is not an oxidation state: in a salt it's usually smaller, and in an alloy it also counts how the atoms share the space.", "Our own script averages the atoms' charges, and gives any maximum of the density on a bond between two like atoms of a non-metal or metalloid to those atoms.", "Electrons between the atoms, as in an electride, count as an atom's unless the density has a maximum there."], "structure": {"cell": {"a": 4.217, "c": 11.143}, "sites": [["La", "2g", 0, 0.5, 0.2671], ["Y", "1a", 0, 0, 0], ["Rh", "1c", 0.5, 0.5, 0.5], ["Rh", "1d", 0, 0, 0.5], ["Rh", "2g", 0, 0.5, 0.8413], ["Ge", "1b", 0.5, 0.5, 0], ["Ge", "2g", 0, 0.5, 0.6184]], "relaxed_in": "r²SCAN", "starting_structure": "a calculated one from the Alexandria database"}, "values": {"mean_charges_e": {"La": 1.55, "Y": 1.53, "Rh": -0.95, "Ge": -0.28}, "charges_of_unlike_sites_e": {"Rh1": -0.63, "Rh2": -0.67, "Rh3": -1.24, "Ge1": -0.75, "Ge2": -0.05}, "mean_basin_volumes_Å3": {"La": 21.5, "Y": 14.9, "Rh": 21.3, "Ge": 18.3}}, "ground_state": {"method": "r²SCAN", "program": "our DFT code", "energy_above_hull_meV_per_atom": 35, "magnetic_order": "none"}, "run_times": {"this_property": ["Our DFT code, r²SCAN single point with Bader charges (10 atoms, 432 k-points): 33 s on 4 vCPUs (AMD EPYC)."]}}